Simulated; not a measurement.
{"formula": "Ag2V2O7", "space_group": "C2/m", "property": "effective masses", "method": {"name": "r²SCAN without spin–orbit coupling or phonons, as the bare bands' conductivity masses, averaged over each edge's carriers at 300 K", "program": "The DFT code and BoltzTraP2 26.3.1", "known_error": "We have no test on magnets, whose masses depend strongly on the functional."}, "notes": ["A carrier's mass is the harmonic mean over directions.", "The distance to the next band is the least at one k-point, among the states within 0.1 eV of the edge.", "The moments are held in their order, which a real crystal may have lost at 300 K. Another order, even of nearly the same energy, can halve or double a heavy mass.", "Coordinates of k are in the reciprocal axes of the conventional cell.", "The remaining notes are on the crystal's structure and ground state.", "r²SCAN can choose the wrong magnetic order, or give one to a crystal that really has none."], "caution": "Some of these results are doubtful; see the notes after them.", "structure": {"cell": {"a": 6.946, "b": 8.706, "c": 5.022, "beta": 96.55}, "sites": [["Ag", "4g", 0, 0.3104, 0], ["V", "4i", 0.2383, 0, 0.4144], ["O", "2c", 0, 0, 0.5], ["O", "4i", 0.3824, 0, 0.7078], ["O", "8j", 0.2338, 0.3353, 0.766]], "relaxed_in": "r²SCAN", "starting_structure": "a calculated one from the Alexandria database"}, "values": {"electron_mass_mₑ": 2.7, "electron_masses_by_direction_mₑ": {"at 2° from the normal to the ab plane": 1.0, "at 2° from a": 13, "along b": 14}, "electron_density_of_states_mass_mₑ": 5.6, "effective_density_of_conduction_states_at_300_K_per_cm3": 3.4e+20, "conduction_bottom_at": "zone-boundary point k = (0, 1, 0.5)", "distance_to_the_next_conduction_band_of_its_spin_eV": 2.24, "hole_mass_mₑ": 2.4, "hole_masses_by_direction_mₑ": {"at 10° from the normal to the bc plane": 1.3, "at 10° from c": 3.7, "along b": 4.8}, "hole_density_of_states_mass_mₑ": 5.6, "effective_density_of_valence_states_at_300_K_per_cm3": 3.3e+20, "valence_top_at": "zone-boundary point k = (0.5, 0.5, 0)", "distance_to_the_next_valence_band_of_its_spin_eV": 0.16}, "ground_state": {"method": "r²SCAN", "program": "dft", "energy_above_hull_meV_per_atom": 89, "magnetic_order": "antiferromagnetic"}, "notes_on_the_results": {"notes": ["HSE06 puts the valence top at zone-boundary point k = (0, 0, 0.5), so the holes' masses may differ from these.", "The gap of these bands, 0.21 eV, is well under HSE06's, 1.35, so their edges may be other states than the real ones, or have other shapes.", "The remaining notes are on the crystal's structure and ground state.", "Another structure of this formula, one built by analogy with a form of Cu₂V₂O₇, in space group C2/c, lies 36 meV per atom below the crystal.", "Without a U, the gap in r²SCAN of a compound with moments on an open d shell can be several times too narrow."]}, "run_times": {"this_property": ["r²SCAN single point with band energies, 5 runs (11 atoms, 288 k-points, spin-polarised): from 17 s (bands at 109 k-points) to 45 s (bands at 320 k-points) on 16 vCPUs (AMD EPYC), summing to 2.7 min.", "BoltzTraP2, band interpolation and Boltzmann transport (11 atoms, 6 bands, 630 irreducible k-points): 10 s on 4 vCPUs (Intel Xeon).", "Together these used 44 vCPU-minutes."]}}